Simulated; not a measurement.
{"formula": "MgTiO3", "space_group": "R3c", "property": "point defect", "of": {"defect": "Mg vacancy"}, "method": {"name": "HSE06 supercell at one k-point, with the atoms held where r²SCAN left them after a search in PBEsol, and corrected for its size, with a higher spin's energy counted from its closed shell's by a second code", "program": "VASP 6.6.1, with our DFT code for the band gap and the permittivities, our DFT code for the energy of a higher spin against its closed shell, and pydefect 0.10.1 for the correction", "known_error": "This sort of defect wasn't checked systematically, but donors' levels deeper than 0.1 eV were 0.3 eV from measured ones on average, and anion vacancies' 0.5 eV. None of those checks against measurement had a state whose energy was counted from its closed shell's by a second code, as one is here."}, "notes": ["Charges from +4 to −2 were calculated, in a supercell of 80 atoms whose images lie 10.1 Å apart. There, at one mean-value k-point, away from Γ, VASP relaxed 50 defect structures with PBEsol, and then, with r²SCAN, the best at each charge that the defect held. A relaxation stops, often at its first step in the second functional, once it is predicted to gain under 4 meV more in the first or 8 meV in the second, and that gain is counted. One that runs out of steps may have up to 50 meV left. The size correction (after Kumagai and Oba) uses a static permittivity of 17 to 24 by axis.", "At a charge of 0 or above, the vacancy's holes can bond the anions around it in many ways. So further starting structures brought those anions together, or moved one towards the empty site. The most promising new structures, if any, were also relaxed in r²SCAN, and count where it finds them clearly lower. A still lower one isn't ruled out.", "The remaining notes are on the crystal's structure and ground state.", "In a wide-gap oxide of Ti, V, Nb, Ta, Mo or W, the gap in r²SCAN is typically 0 to 15% below the measured edge of absorption, by our tests."], "caution": "Some of these results are doubtful; see the notes after them.", "structure": {"cell": {"a": 5.069, "c": 13.74}, "sites": [["Mg", "6a", 0, 0, 0], ["Ti", "6a", 0, 0, 0.2141], ["O", "18b", 0.0426, 0.3465, 0.2735]], "relaxed_in": "r²SCAN", "starting_structure": "a calculated one from the Materials Cloud three-dimensional crystals database, as copied in the data set Massive Atomic Diversity"}, "values": {"host_band_gap_eV": 5.11, "stable_charges": null, "transition_levels": [{"charges": "+4/+3", "above_valence_band_eV": 0.46, "below_conduction_band_eV": 4.65}, {"charges": "+3/+2", "above_valence_band_eV": null, "below_conduction_band_eV": null}, {"charges": "+2/+1", "above_valence_band_eV": 1.14, "below_conduction_band_eV": 3.98}, {"charges": "+1/-2", "above_valence_band_eV": null, "below_conduction_band_eV": null}]}, "ground_state": {"method": "r²SCAN", "program": "our DFT code", "energy_above_hull_meV_per_atom": 21, "magnetic_order": "none"}, "notes_on_the_results": {"notes": ["VASP then ran HSE06 on eight of the defect's structures and on the perfect cell, with the atoms held. Those are the states that were stable in r²SCAN or might become so, and the hybrid hasn't tested any other charge. The valence-band top is the perfect cell's highest level, moved by r²SCAN's step from its k-point to the true top, and the gap of 5.1 eV is HSE06's by our DFT code.", "The study in r²SCAN has these doubts. The closed shell at a charge of 0 came out unstable beside a stable open one, from whose structure it wasn't started. So a lower form or spin of it may have been missed, and its energy and levels aren't settled. With the Fermi level at the valence-band top, Ti on Mg's site and a distant vacancy of Ti together may cost less, so there this vacancy may turn into such a pair. The hybrid ran only on its structures, so a level beside a charge of 0 isn't settled here either.", "A hybrid can put a charge's structures and spins in another order than r²SCAN does, and tends to favour bonds between anions. So any other one that r²SCAN had relaxed was to be repeated too, if by r²SCAN's differences of energy it would come within 0.2 eV of being stable in HSE06, or within 0.8 eV where it has more such bonds than r²SCAN's choice. That added two runs, at a charge of +4 and +2, but none of them changes the stable states.", "As the Fermi level rises through the gap, the defect's charge seems to go from +4 to +3, then +2, then +1, then −2. (+4/+3) lies 0.46 eV above the valence-band top and 4.65 eV below the conduction-band bottom. (+2/+1) lies 1.14 eV above the valence-band top and 3.98 eV below the conduction-band bottom. (+1/−2) isn't settled, and came out 1.41 eV above the valence-band top and 3.70 eV below the conduction-band bottom. It takes more than one electron at once (negative U), and there the charge 0 lies 0.25 eV higher and −1 lies 0.18 eV higher.", "At a charge of −2, its 6 nearest O (at first 2.05 to 2.14 Å away) move about 0.1 Å outwards. At a charge of +1, with one unpaired electron and 90% of the atoms' spin on two O, one O atom nearby moves 1.0 Å, and then has 1 O at 1.36 Å, while one other O atom moves 0.7 Å. At a charge of +2, one O atom nearby moves 1.7 Å towards the site, and then has 2 O at 1.48 Å. At a charge of +3, with one unpaired electron and 73% of the atoms' spin on two O, one O atom nearby moves 2.2 Å, into the empty site, and then has 2 O at 1.35 to 1.41 Å. At a charge of +4, with two unpaired electrons and 77% of the atoms' spin on three O, one O atom nearby moves 2.1 Å, into the empty site, and then has 2 O at 1.35 to 1.42 Å.", "Where a closed shell's last filled and first empty orbitals lay close in energy and were at least partly localised, our DFT code relaxed it in r²SCAN both without spin and as a triplet. For the charge of +4, where they lay 0.57 eV apart, the triplet was then relaxed in VASP too, and there it lies 0.24 eV lower than the closed shell, and so takes its place. Our DFT code then ran HSE06 on both spins, each held at its own structure in r²SCAN. The higher spin's energy is VASP's for the closed shell plus our DFT code's difference, and its atoms' spins are our DFT code's, by Hirshfeld's partition. In HSE06 the triplet at +4 is 0.57 eV lower than the closed shell, and takes its place. No state with opposed spins and no net moment was sought.", "At a charge of +1, HSE06 leaves a force of 2.1 eV/Å, net of any in the perfect cell, on an atom, so that state might gain up to some tenths of an eV by relaxing.", "Where this defect's charge is +4, +3 or +2, an atom has left its site, or a carrier lies some way off, so the defect has no clear centre. The size correction's point charge is then put at whichever of several places, among the defect's parts, makes the correction largest. One point charge describes so extended a defect only roughly, so those energies and their levels are less sure.", "Each charge's spin was chosen at a k-point that splits degenerate levels, and in PBEsol unless another came close there or a triplet was run as above, so a higher one may be the true one. Only the nearest neighbours are listed, so longer bonds may be left out.", "In the study in r²SCAN, the last hole at a charge of +4 is bound hardly more deeply, if at all, than one that traps itself in the perfect crystal, which gains 0.64 eV with its self-interaction avoided. So it may belong or pass to the host, and that charge may not be stable. In such a compound of Ti, HSE06's gap may be too wide as well as too narrow, and the levels' depths err with it.", "Separate calculations, on this crystal or similar ones, suggest that, at a charge of +4, +3 or +2, the vacancy may have a lower structure than this search found. So the values that this is estimated to change most aren't given, and others may be off by some tenths of an eV. The other values and notes are for the structures that were found, which may persist behind a barrier that wasn't calculated.", "The remaining notes are on the crystal's structure and ground state.", "The crystal lies 21 meV per atom above another structure of this formula, a measured one (COD 9003758) in space group R-3."]}, "run_times": {"this_property": ["Our DFT code, r²SCAN single point (10 atoms, 108 k-points): 6 s on 4 vCPUs (AMD EPYC).", "Our DFT code, HSE06 single point with band energies (10 atoms, 4×4×4 k-mesh, bands at 4 k-points): 18 s on 16 vCPUs (AMD EPYC).", "Our DFT code, r²SCAN single point with band energies (10 atoms, 6×6×6 k-mesh, bands at 4 k-points): 10 s on 4 vCPUs (AMD EPYC).", "Our DFT code, r²SCAN DFPT Γ-point phonons, permittivity and Born charges with their ground state (10 atoms, 108 k-points, further k-points of its own for the field's response): 14 s on 16 vCPUs (AMD EPYC).", "pydefect, finite-size charge corrections, 67 runs: 2 to 5 s each on 4 vCPUs, summing to 3.3 min.", "Our DFT code, r²SCAN relaxation of a supercell's atoms, to compare its spins, 2 runs (79 atoms, 1 k-point): 1.7 min (3 steps) and 5.2 min (spin-polarised, 5 steps) on 4 vCPUs (Intel Xeon).", "Our DFT code, HSE06 single point of a supercell, to compare its spins, 2 runs (79 atoms, 1 k-point): 3.0 min and 8.6 min (spin-polarised) on 4 vCPUs (Intel Xeon).", "Its runs, timed or not, include those on the perfect crystal, and the semilocal search for the defect's structures."]}}